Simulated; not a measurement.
{"formula": "Rb2CrH5", "space_group": "P4/mmm", "property": "electric field gradients and quadrupole couplings", "method": {"name": "r²SCAN", "program": "dft", "known_error": "In our tests on 74 crystals, none a known magnet or with a U, 83 quadrupole couplings lay typically 10% from the measured ones, but small ones can be far off, and in four salts with nearly degenerate d orbitals Fe's Mössbauer splittings were mostly 1.6 to 3 times too large."}, "notes": ["The gradients are for atoms at rest. Vzz is the tensor's principal value of largest size. A coupling is the size of eQVzz/h, for the isotope's tabulated quadrupole moment Q (Stone, IAEA, INDC(NDS)-0833, 2021). A site's number counts its element's sites in the structure's order.", "The gradients are those of the magnetic state, whose order, uneven filling of the orbitals or slight distortion can give a site a gradient or an asymmetry that the structure's symmetry forbids. Where it makes a site's atoms differ, the largest is given. An NQR line leaves out the hyperfine field of that order, which would split it.", "Our tests had no ²H.", "The remaining notes are on the crystal's structure and ground state.", "r²SCAN can choose the wrong magnetic order, or give one to a crystal that really has none."], "caution": "The crystal's structure or ground state is in some doubt; see the notes after the results.", "values": {"sites": {"Rb": {"Vzz_1e21_V_per_m2": -7.16, "asymmetry": 0.69, "Vzz_axis": "at right angles to c (towards a neighbouring H)", "isotope": "87Rb", "quadrupole_coupling_size_MHz": 23.1, "highest_NQR_line_MHz": 12.4}, "Cr": {"Vzz_1e21_V_per_m2": 9.38, "asymmetry": 0.0, "isotope": "53Cr", "quadrupole_coupling_size_MHz": 34.0, "highest_NQR_line_MHz": 17.0}, "H1": {"Vzz_1e21_V_per_m2": 1.14, "asymmetry": 0.0, "isotope": "2H", "quadrupole_coupling_size_MHz": 0.079, "highest_NQR_line_MHz": 0.059}, "H2": {"Vzz_1e21_V_per_m2": 0.62, "asymmetry": 0.03, "isotope": "2H", "quadrupole_coupling_size_MHz": 0.043, "highest_NQR_line_MHz": 0.032}}}, "structure": {"cell": {"a": 6.297, "c": 3.646}, "sites": [["Rb", "2e", 0, 0.5, 0.5], ["Cr", "1a", 0, 0, 0], ["H", "1b", 0, 0, 0.5], ["H", "4j", 0.1951, 0.1951, 0]], "relaxed_in": "r²SCAN", "starting_structure": "a calculated one, made by putting other elements into a structure from the Materials Project or the Crystallography Open Database and relaxing it with the learned potential PET-OMat"}, "ground_state": {"method": "r²SCAN", "program": "dft", "energy_above_hull_meV_per_atom": 12, "magnetic_order": "antiferromagnetic"}, "notes_on_the_results": {"notes": ["The remaining notes are on the crystal's structure and ground state.", "Without a U, the gap in r²SCAN of a compound with moments on an open d shell can be several times too narrow."]}, "run_times": {"this_property": ["r²SCAN single point with electric field gradients (16 atoms, 150 k-points, spin-polarised): 26 s on 4 vCPUs (Intel Xeon)."]}}